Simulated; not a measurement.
{"formula": "Cd4Al6O12Te", "space_group": "I-43m", "property": "surface energy and band edges", "of": {"face": "(1 1 1)", "terminations": ["3 Cd, with Te at 0.93 Å beneath it as cut", "6 Al, with 3 O at 0.22 Å beneath it as cut"]}, "method": {"name": "r²SCAN on a slab", "program": "dft"}, "notes": ["The cut breaks 4.3 Al–O (1.76 Å), 4.3 Cd–O (2.21 Å) and 0.7 Cd–Te (2.80 Å) bonds per nm², for the two new faces together.", "The slab's two sides differ, so its energy and stress are their means, and any pair of numbers is in the order of the terminations.", "The slab is bare and stoichiometric. A learned potential (PET-OMat) chose its cut.", "The values leave out spin–orbit coupling.", "The remaining notes are on the crystal's structure and ground state.", "The gap in r²SCAN is typically 20 to 30% too narrow, by our tests.", "With spin–orbit coupling a gap in r²SCAN is usually too narrow, so it needn't be nearer the real one than the gap without."], "caution": "Some of these results are doubtful; see the notes after them.", "structure": {"cell": {"a": 8.977}, "sites": [["Cd", "8c", 0.1799, 0.1799, 0.1799], ["Al", "12d", 0.25, 0.5, 0], ["O", "24g", 0.1436, 0.1436, 0.4207], ["Te", "2a", 0, 0, 0]], "relaxed_in": "r²SCAN", "starting_structure": "a calculated one from the Materials Project", "slab": {"atoms": 138, "thickness_A": 15.5, "surface_cell": {"a": 12.7, "b": 12.7, "gamma": 60.0}}}, "values": {"mean_surface_energy_J_per_m2": null, "ionisation_energy_eV": null, "electron_affinity_eV": null}, "ground_state": {"method": "r²SCAN", "program": "dft", "energy_above_hull_meV_per_atom": 0, "magnetic_order": "none"}, "notes_on_the_results": {"notes": ["As cut, the slab has an electric field inside, from a polar cut or from charge that passes between its sides, and it wasn't relaxed. Another termination of this face needn't have one. Such a field tilts a slab's levels, and makes its energy depend on its thickness. So its figures are unreliable, and none is given as a value."], "on_the_method": {"known_error": "None applies, since it gives no value."}}, "run_times": {"this_property": ["The learned potential PET-OMat, first guess at the structure, which DFT may not use (23 atoms): 11 s on 4 vCPUs (AMD EPYC).", "The learned potential PET-OMat, screening and relaxations of candidate slabs, 6 runs: from 81 s (at most 128 atoms, 1 face) to 8.8 min (at most 200 atoms, 1 face) on 16 vCPUs (AMD EPYC), summing to 24 min.", "r²SCAN single point, 19 runs: from 16 s (23 atoms, 66 k-points) to 9.3 min (184 atoms, 21 k-points, cell with vacuum) on 16 vCPUs (AMD EPYC), summing to 49 min.", "r²SCAN single point, 2 runs (23 atoms): 15 s (40 k-points) and 18 s (36 k-points) on 4 vCPUs (AMD EPYC).", "r²SCAN single point, 3 runs (23 atoms): from 13 s (54 k-points) to 2.5 min (539 k-points) on 4 vCPUs (Intel Xeon), summing to 3.4 min.", "r²SCAN single point, 4 runs: from 23 s (69 atoms, 9 k-points, cell with vacuum) to 5.7 min (115 atoms, 21 k-points, cell with vacuum) on 16 vCPUs (AMD EPYC), summing to 11 min.", "r²SCAN relaxation in a fixed cell, 2 runs (115 atoms, cell with vacuum): 90 s (3 k-points, 7 steps) and 6.4 min (10 k-points, 5 steps) on 16 vCPUs (AMD EPYC).", "r²SCAN relaxation in a fixed cell (69 atoms, 4 k-points, cell with vacuum, 14 steps): 2.5 min on 4 vCPUs (AMD EPYC 9R45).", "r²SCAN relaxation in a fixed cell, 2 runs (cell with vacuum): 50 s (115 atoms, 4 k-points, 7 steps) and 17 min (184 atoms, 10 k-points, 9 steps) on 16 vCPUs (AMD EPYC).", "HSE06 single point with band energies (23 atoms, 3×3×3 k-mesh, bands at 1 k-point): 53 s on 16 vCPUs (Intel Xeon).", "r²SCAN single point with band energies (23 atoms, 3×3×3 k-mesh, bands at 1 k-point): 11 s on 4 vCPUs (AMD EPYC).", "r²SCAN single point with band energies (115 atoms, 9 k-points, bands at 16 k-points, cell with vacuum): 1.8 min on 16 vCPUs (AMD EPYC).", "HSE06 single point, 2 runs (cell with vacuum): 1.9 min (69 atoms, 4 k-points) and 16 min (115 atoms, 6 k-points) on 16 vCPUs (AMD EPYC).", "Together these used 35 vCPU-hours.", "These runs were for 7 cuts of its faces together."]}}